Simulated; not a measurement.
{"formula": "LiBa4Bi3O12", "space_group": "Im-3m", "property": "spin–orbit splittings at the band edges", "method": {"name": "r²SCAN with spin–orbit coupling", "program": "dft", "known_error": "In our tests on 11 semiconductors with no atom heavier than tellurium, r²SCAN's split-off energies were typically 5% under the measured ones (in Carrier and Wei, arXiv:cond-mat/0403409), while its gaps are usually too narrow, and its spin splittings have had only one test against measurement (Sakano et al., arXiv:1205.3005)."}, "notes": ["The bands, and so the gap, were made self-consistent with spin–orbit coupling, with no atom moved.", "The crystal has an inversion, which with time reversal keeps every level twofold, so no band's spins are split."], "values": {"r²SCAN_gap_without_the_coupling_eV": 0.98, "r²SCAN_gap_with_the_coupling_eV": 1.01, "valence_top_at": "H", "conduction_bottom_at": "Γ", "valence_spin_splitting_meV": 0, "valence_spin_splitting_coefficient_α_eV_Å": 0, "conduction_spin_splitting_meV": 0, "conduction_spin_splitting_coefficient_α_eV_Å": 0}, "structure": {"cell": {"a": 8.501}, "sites": [["Li", "2a", 0, 0, 0], ["Ba", "8c", 0.25, 0.25, 0.25], ["Bi", "6b", 0, 0.5, 0.5], ["O", "12d", 0.25, 0, 0.5], ["O", "12e", 0.2627, 0, 0]], "relaxed_in": "r²SCAN", "starting_structure": "a calculated one from the Materials Project"}, "ground_state": {"method": "r²SCAN", "program": "dft", "energy_above_hull_meV_per_atom": 0, "magnetic_order": "none"}, "notes_on_the_results": {"notes": ["Without the coupling, the valence edge at H is a threefold level. With it, the second pair of levels there lies under 1 meV lower than the first, and the third 22 meV lower. The closest fit to one threefold level has a split-off energy of 22 meV. That doesn't count as a value, since without the coupling another level lies 589 meV lower, and the coupling here may be strong enough to mingle the two.", "Without the coupling, the conduction edge isn't a threefold level that lies clear of the other bands, so it gets no split-off energy.", "The remaining notes are on the crystal's structure and ground state.", "At its size, the gap in r²SCAN is typically 20 to 40% too narrow, by our tests, and can be under half the real one."]}, "run_times": {"this_property": ["r²SCAN+SOC single point with band energies (20 atoms, 4×4×4 k-mesh, with a search for the band edges over many further k-points): 14 s on 16 vCPUs (Intel Xeon)."]}}